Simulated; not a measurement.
{"formula": "V3PtC", "space_group": "R-3m", "property": "relaxed structure and formation energy", "method": {"name": "r²SCAN", "program": "dft", "known_error": "On magnetic metals in our tests, it missed measured formation enthalpies by 0.08 eV per atom and volumes by 2% on average. Its competing phases and elements may have used any of our builds. Put on one zero, their energies agreed within 0.13 meV per atom in nine of ten, but about one magnetic run in fifty ended in another state."}, "notes": ["A learned potential took the relaxation's first steps, and DFT finished it. No distortion of lower symmetry was looked for, except any that an order of spins or orbitals brings, so the crystal may be unstable against one.", "The hull is built from a list of measured and predicted phases of these elements, in the same method. Most of those were relaxed by a learned potential and then loosely by DFT, which in a few left the potential's cell as it was.", "In our tests the cohesive energies of 22 transition metals missed by 0.4 eV per atom on average, and a compound carries its elements' errors in proportion.", "The states at the Fermi level are averaged over about 0.1 eV.", "A label such as C1 counts that element's sites, in the structure's order.", "The formation energy is relative to bcc V, fcc Pt and graphite.", "Our list of phases has no other structure of this formula, so none was compared.", "r²SCAN can give a metal moments that are too large, or that the real one lacks, and can choose the wrong order."], "values": {"formation_energy_eV_per_atom": -0.55, "energy_above_hull_meV_per_atom": 65, "cohesive_energy_eV_per_atom": 6.01, "band_gap_eV": 0.0, "states_at_fermi_level_per_eV_per_atom": 0.35, "unenhanced_sommerfeld_coefficient_mJ_per_K2_per_mol_of_atoms": 0.83, "density_g_per_cm3": 9.6, "volume_Å3_per_atom": 12.45, "magnetic_order": "antiferromagnetic", "kind_of_order_is_decided_in_this_method": true, "net_moment_μB_per_formula_unit": 0.0, "formation_energy_with_spin_orbit_eV_per_atom": -0.549, "band_gap_with_spin_orbit_eV": 0.0, "states_at_fermi_level_with_spin_orbit_per_eV_per_atom": 0.37, "dimensions_of_bonding": 3, "is_polar": false, "nearest_neighbours_Å": {"V–C": 1.98, "V–Pt": 2.79}, "neighbours": {"V": "2 C at 1.98 and 1.99 Å (179° apart), 8 V (2 at 2.77 and 6 at 2.81 Å) and 4 Pt (1 at 2.79, 1 at 2.80 and 2 at 2.81 Å)", "Pt": "12 V (3 at 2.79, 3 at 2.80 and 6 at 2.81 Å) [cuboctahedron]", "C1": "6 V at 1.99 Å [CV₆ octahedron]", "C2": "6 V at 1.98 Å [CV₆ octahedron]"}, "shortest_distances_of_other_pairs_Å": {"Pt–Pt": 3.94}, "lowest_mixture_of_other_formulas": [{"formula": "V2C", "space_group": "Pnma", "share_of_atoms": 0.6, "formation_energy_eV_per_atom": -0.572, "structure_is_by_analogy": true}, {"formula": "VPt", "space_group": "Pmma", "share_of_atoms": 0.4, "formation_energy_eV_per_atom": -0.678, "structure_is_from": "the Materials Project"}], "energy_above_that_mixture_meV_per_atom": 65}, "structure": {"cell": {"a": 5.625, "c": 13.627}, "sites": [["V", "18h", 0.1666, 0.8334, 0.0842], ["Pt", "6c", 0, 0, 0.2515], ["C", "3a", 0, 0, 0], ["C", "3b", 0, 0, 0.5]], "relaxed_in": "r²SCAN", "before_relaxation": {"source": "a calculated one from the Open Quantum Materials Database", "space_group": "Imma", "cell": {"a": 5.575, "b": 7.896, "c": 5.626}, "sites": [["V", "4e", 0, 0.25, 0.0328], ["V", "8g", 0.25, 0.5162, 0.25], ["Pt", "4e", 0, 0.25, 0.5004], ["C", "4a", 0, 0, 0]]}}, "notes_on_the_results": {"notes": ["The values with spin–orbit coupling rest on a further run, with no atom moved and the spins started at 35° to c. All the others leave it out. The coupling's change in the states at the Fermi level is only rough, above all near a band's edge, since its tetrahedra aren't corrected for the bands' curvature.", "The crystal's structure is within 0.1 Å of space group Pm-3m.", "The crystal's relaxation began in space group Imma with 10 atoms in the primitive cell, and didn't keep that symmetry, though it ended within 0.03 Å of some that it had lacked.", "The V₂C in the mixture lies 9 meV per atom below a measured form, which is in space group Pbcn (COD 1533881).", "The starting and relaxed structures are both distorted forms of one more symmetric crystal, but about different axes of it. So the two cells' axes are turned against each other, and their lengths and sites can't be compared one by one. The given structure, and any values by direction, are those of one domain of that distortion. A mixture of domains, or warmth, could average the distortion out."]}, "run_times": {"relaxation_and_ground_state": ["The learned potential PET-OMat, first guess at the structure, which DFT may not use (10 atoms): 10 s on 4 vCPUs (AMD EPYC).", "r²SCAN single point, 6 runs (10 atoms): from 11 s (320 k-points, spin-polarised, light settings) to 43 s (245 k-points, spin-polarised, light settings) on 4 vCPUs, summing to 2.2 min.", "r²SCAN single point, 11 runs (spin-polarised): from 10 s (10 atoms, 245 k-points, light settings) to 98 s (20 atoms, 405 k-points) on 16 vCPUs, summing to 6.2 min.", "r²SCAN relaxation, 9 runs: from 9 s (10 atoms, 300 k-points, spin-polarised, 7 steps) to 2.3 min (20 atoms, 150 k-points, spin-polarised, 9 steps) on 16 vCPUs, summing to 7.3 min.", "r²SCAN single point with band energies (20 atoms, 375 k-points, bands at 242 k-points, spin-polarised): 2.5 min on 16 vCPUs (Intel Xeon).", "r²SCAN single point with density of states (20 atoms, 75 k-points, 600-point k-mesh for the density of states, spin-polarised): 42 s on 16 vCPUs (Intel Xeon).", "r²SCAN+SOC single point with density of states (20 atoms, 75 k-points, 600-point k-mesh for the density of states): 3.2 min on 16 vCPUs (Intel Xeon).", "Together these used 5.5 vCPU-hours."]}}